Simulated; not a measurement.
{"material": "Fm-3m YP(100) on C2/m CuAl(001)", "family": "joints between two conductors", "design": {"substrate": "CuAl", "film": "YP", "fit": 1}, "method": "One abrupt interface between two stoichiometric slabs in vacuum, at 0 K, with the film strained to the substrate. Indices are on the axes of each space group's standard setting. Each crystal was relaxed beforehand in r²SCAN+rVV10 in VASP. The learned potential PET-MAD ranked its faces and endings, and with D3 chose the arrangement, and but for magnetic metals and some other magnets set the film's thinning and inner displacements and each slab's far face, which DFT holds as they are. r²SCAN+rVV10 in our DFT code (PAW, 480 eV, dipole correction) relaxed up to 6 Å on each side of the interface, and the same atoms of each slab alone, for up to three pairs of endings. The values are those of the pair with the highest work of separation less the cost of its two cuts, which is the potential's less what the bare slabs gain in DFT.", "check_against_measurements": {"summary": "The works were compared with published values for 30 pairs. The 6 pairs of solid elements, whose values rest on estimated surface energies, were 0.27 J/m² off (root mean square), but the 24 of a metal on a carbide, nitride or boride, mostly measured as liquid drops and then raised by 28% (the median by which the solid metals' calculated surface energies exceed their liquids' measured surface tensions), were 1.3 J/m² too high on average, and their differences hardly beat predicting none (1.15 against 1.26 J/m²). The work functions of 41 faces, nearly all of elements, were 0.31 eV off, and 0.11 eV too low on average. Works between other compounds, and the distance, are unchecked. About a fifth of the library was added after this comparison: most of its magnets, ordered alloys and semimetals, every crystal of over 24 atoms, and those with Pr, Nd or a noble gas.", "properties": {"work of separation": {"bar": "missed, with an error in a change of 1.18 J/m², against a bar of 0.45 and 1.44 for predicting no change", "least_change_taken_as_resolved": "1.45 J/m²"}, "contact potential": {"bar": "missed, with an error in a change of 0.41 eV, against a bar of 0.30 and 0.82 for predicting no change", "least_change_taken_as_resolved": "0.45 eV"}}}, "warnings": ["Nothing tests how far the two crystals would react in time, or whether this interface could be grown. Other faces, endings or oxygen contents can give very different values."], "caution": "Some of these results are doubtful; see the notes after them.", "substrate": {"formula": "CuAl", "space_group": "C2/m", "lattice_lengths_A": [11.932, 4.062, 6.834], "face": "(001)", "cells_in_the_ending": 1, "outer_planes_before_relaxing": "Cu₂, Al₂ at 1.4 Å, Al at 1.7 Å, Cu₂ at 3.0 Å", "on_the_relaxed_bare_face": "each element's outermost atom lies at a depth of 0.0 Å for Cu and 1.1 Å for Al", "bare_work_function_eV": 4.49}, "film": {"formula": "YP", "space_group": "Fm-3m", "lattice_lengths_A": [5.67, 5.67, 5.67], "face": "(100)", "cells_in_the_ending": 1, "outer_planes_before_relaxing": "YP, YP at 2.8 Å", "on_the_relaxed_bare_face": "each element's outermost atom lies at a depth of 0.0 Å for P and 0.1 Å for Y", "note": "The lattice lengths are the unstrained crystal's, and the bare levels the strained film's.", "bare_work_function_eV": 4.03}, "fit": "3 cells of YP(100) on 2 of CuAl(001), with [011] along [010], in 48.5 Å² and 90 atoms; the film is strained by +1.3% and −0.8% in the plane and +0.2% along its normal", "values": {"work_of_separation_J_per_m2": 1.73, "shortest_distance_across_A": 2.36, "contact_potential_eV": -0.46}, "standard_errors": {"work_of_separation_J_per_m2": 0.04, "contact_potential_eV": 0.18}, "definitions": {"work_of_separation_J_per_m2": "The energy to part the interface into two relaxed slabs, with the film still strained.", "shortest_distance_across_A": "The shortest distance between an atom of the substrate and one of the film.", "contact_potential_eV": "The film's work function less the substrate's, on the bare faces that join.", "standard_errors": "Rough allowances for tied endings, a field in a slab, charge in r²SCAN's bands or a semimetal's gap on the k-mesh. They aren't statistical, and leave out the method's own error."}, "search": ["the learned potential PET-MAD, with D3's dispersion, relaxed 30 placings of 3 pairs of endings, and has a work of separation of 1.92 J/m² for this one", "CuAl ends, before relaxing and in one cell of its face, in Cu₂, Al₂ at 1.4 Å, Al at 1.7 Å, Cu₂ at 3.0 Å", "YP ends, before relaxing and in one cell of its face, in YP, YP at 2.8 Å"], "other_endings": ["in the same DFT with CuAl ending in Cu₂, CuAl₂ at 1.3 Å, Cu₂ at 2.7 Å, which ranks 0.05 J/m² behind: contact potential −0.77 eV and work of separation 1.80 J/m², with a bare work function of 4.80 eV for CuAl and P–Cu nearest across (its joined cell's furthest atom, of P, moved 0.30 Å)", "in the same DFT with CuAl ending in CuAl₂, Cu₂ at 1.3 Å, Al₂ at 2.7 Å, which ranks 0.31 J/m² behind: contact potential +0.00 eV and work of separation 1.41 J/m², with a bare work function of 4.03 eV for CuAl and P–Cu nearest across (its joined cell's furthest atom, of Al, moved 0.63 Å)", "another pair of endings ties with the first, in this ranking or in the potential's alone, so its values could have come first"], "bonding": "shortest distance across 2.36 Å (P–Cu, the film's atom first); contacts within 1.17 times their covalent radii and 0.7 Å of both atoms' shortest: P–Cu 14.4 per nm² at 2.36–2.70 Å, Y–Cu 16.5 per nm² at 2.87–2.98 Å, Y–Al 4.1 per nm² at 3.28–3.40 Å", "structure": {"cell_A": [[4.062, 0.0, 0.0], [0.0, 11.932, 0.0], [0.0, 0.0, 43.2]], "symbols": "Al Cu Al Cu Cu Al Al Al Cu Cu Al Cu Al Cu Cu Al Al Al Cu Cu Al Cu Al Cu Cu Al Al Al Cu Cu Al Cu Al Cu Cu Al Al Al Cu Cu Al Cu Al Cu Cu Al Al Al Cu Cu Al Cu Al Cu Cu Al Al Al Cu Cu Y P Y P Y P Y P Y P Y P Y P Y P Y P Y P Y P Y P Y P Y P Y P", "substrate_atoms": 60, "positions_from_the_learned_potential_A": [[2.02, 1.69, 7.3], [4.06, 0.29, 7.3], [4.06, 4.88, 7.44], [4.06, 2.49, 8.45], [2.03, 4.04, 8.49], [4.06, 0.19, 9.79], [2.03, 2.21, 10.03], [4.06, 4.18, 10.28], [2.03, 0.32, 11.49], [4.06, 1.93, 11.53], [2.03, 5.57, 12.78], [0.0, 4.13, 12.81], [2.03, 2.68, 12.83], [2.03, 0.35, 14.09], [4.06, 1.99, 14.15], [0.0, 4.07, 15.4], [4.06, 0.11, 15.61], [2.03, 2.12, 15.83], [2.03, 4.2, 17.07], [4.06, 5.84, 17.14], [0.0, 3.48, 18.35], [2.03, 2.05, 18.45], [0.0, 0.62, 18.42], [2.04, 4.23, 19.67], [0.0, 5.84, 19.7], [2.03, 1.97, 21.04], [0.01, 4.01, 21.19], [0.0, 0.07, 21.39], [4.06, 2.11, 22.65], [2.05, 3.83, 22.63], [4.06, 7.65, 7.3], [2.02, 6.26, 7.3], [2.03, 10.85, 7.44], [2.03, 8.46, 8.45], [4.06, 10.0, 8.49], [2.03, 6.15, 9.79], [4.06, 8.17, 10.03], [2.03, 10.15, 10.28], [4.06, 6.29, 11.49], [2.03, 7.9, 11.53], [4.06, 11.54, 12.78], [2.03, 10.09, 12.81], [0.0, 8.65, 12.83], [0.0, 6.32, 14.09], [2.03, 7.95, 14.15], [2.03, 10.03, 15.4], [2.03, 6.08, 15.61], [0.0, 8.09, 15.83], [4.06, 10.17, 17.07], [2.03, 11.81, 17.14], [2.03, 9.46, 18.41], [0.0, 8.03, 18.38], [2.03, 6.6, 18.46], [4.06, 10.21, 19.7], [2.03, 11.83, 19.74], [0.01, 7.94, 20.91], [2.03, 10.02, 21.25], [2.03, 6.0, 21.37], [2.04, 8.06, 22.61], [0.0, 9.75, 22.62], [2.01, 1.98, 35.79], [4.04, 11.92, 35.9], [4.04, 11.92, 33.06], [2.01, 1.98, 33.03], [2.01, 1.97, 30.22], [4.04, 11.92, 30.22], [4.04, 11.92, 27.43], [2.01, 1.97, 27.45], [2.01, 1.88, 24.76], [4.04, 0.01, 24.23], [2.01, 9.93, 35.79], [4.04, 7.94, 35.9], [4.04, 7.94, 33.06], [2.01, 9.93, 33.03], [2.01, 9.93, 30.22], [4.04, 7.94, 30.22], [4.04, 7.95, 27.37], [2.01, 9.94, 27.43], [2.02, 10.04, 24.72], [4.04, 8.01, 24.33], [2.01, 5.95, 35.79], [4.04, 3.97, 35.9], [4.04, 3.96, 33.06], [2.01, 5.95, 33.03], [2.01, 5.95, 30.22], [4.04, 3.96, 30.22], [4.04, 3.96, 27.38], [2.01, 5.96, 27.35], [2.01, 5.95, 24.6], [4.03, 3.88, 24.35]], "relaxed_positions_A": [[2.02, 1.69, 7.3], [4.06, 0.29, 7.3], [4.06, 4.88, 7.44], [4.06, 2.49, 8.45], [2.03, 4.04, 8.49], [4.06, 0.19, 9.79], [2.03, 2.21, 10.03], [4.06, 4.18, 10.28], [2.03, 0.32, 11.49], [4.06, 1.93, 11.53], [2.03, 5.57, 12.78], [0.0, 4.13, 12.81], [2.03, 2.68, 12.83], [2.03, 0.35, 14.09], [4.06, 1.99, 14.15], [0.0, 4.07, 15.4], [4.06, 0.11, 15.61], [2.03, 2.12, 15.83], [2.03, 4.2, 17.07], [4.06, 5.84, 17.14], [0.0, 3.49, 18.37], [2.03, 2.04, 18.46], [0.0, 0.59, 18.46], [2.03, 4.19, 19.7], [0.0, 5.82, 19.71], [2.03, 1.95, 21.13], [0.0, 4.01, 21.25], [-0.0, 0.01, 21.53], [4.06, 2.11, 22.75], [2.03, 3.88, 22.69], [4.06, 7.65, 7.3], [2.02, 6.26, 7.3], [2.03, 10.85, 7.44], [2.03, 8.46, 8.45], [4.06, 10.0, 8.49], [2.03, 6.15, 9.79], [4.06, 8.17, 10.03], [2.03, 10.15, 10.28], [4.06, 6.29, 11.49], [2.03, 7.9, 11.53], [4.06, 11.54, 12.78], [2.03, 10.09, 12.81], [0.0, 8.65, 12.83], [0.0, 6.32, 14.09], [2.03, 7.95, 14.15], [2.03, 10.03, 15.4], [2.03, 6.08, 15.61], [0.0, 8.09, 15.83], [4.06, 10.17, 17.07], [2.03, 11.81, 17.14], [2.03, 9.49, 18.42], [-0.0, 8.02, 18.37], [2.03, 6.57, 18.48], [4.06, 10.19, 19.71], [2.03, 11.85, 19.79], [0.0, 7.89, 20.91], [2.03, 10.03, 21.3], [2.03, 6.0, 21.38], [2.04, 8.04, 22.63], [-0.0, 9.65, 22.59], [2.01, 2.12, 35.86], [4.04, 12.06, 35.98], [4.04, 12.06, 33.14], [2.01, 2.12, 33.11], [2.01, 2.12, 30.3], [4.04, 12.06, 30.3], [4.04, 12.05, 27.52], [2.01, 2.11, 27.55], [2.02, 2.06, 24.9], [4.05, 0.24, 24.49], [2.01, 10.07, 35.86], [4.04, 8.08, 35.98], [4.04, 8.08, 33.14], [2.01, 10.07, 33.11], [2.01, 10.07, 30.3], [4.04, 8.08, 30.3], [4.04, 8.09, 27.45], [2.01, 10.07, 27.44], [2.02, 10.18, 24.7], [4.04, 8.1, 24.37], [2.01, 6.1, 35.86], [4.04, 4.11, 35.98], [4.04, 4.11, 33.14], [2.01, 6.09, 33.11], [2.01, 6.09, 30.3], [4.04, 4.1, 30.3], [4.04, 4.1, 27.5], [2.01, 6.09, 27.41], [2.01, 6.03, 24.67], [4.04, 4.01, 24.38]], "largest_force_eV_per_A": 0.043}, "notes_on_the_results": {"warnings": ["YP has few states at its Fermi level, which its faces, strain or doping can therefore move, and it's calculated without spin–orbit coupling. On this k-mesh its slab shows a gap of 0.17 eV, within which that level is unsure, and the standard errors allow half of it."]}, "run_times": ["structure search with the learned potential PET-MAD and D3 (90 atoms): 151 s on 16 vCPUs (AMD EPYC).", "r²SCAN+rVV10 relaxation of a slab in our DFT code, 7 runs (30 to 90 atoms): 20 to 291 s each on 16 vCPUs (AMD EPYC, Intel Xeon).", "r²SCAN+rVV10 single point of a slab in our DFT code, 3 runs (90 atoms): 204 to 434 s each on 60 vCPUs (AMD EPYC, Intel Xeon).", "r²SCAN+rVV10 single point of a slab in our DFT code, 4 runs (30 to 60 atoms): 53 to 670 s each on 16 vCPUs (AMD EPYC, Intel Xeon)."]}